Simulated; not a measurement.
{"formula": "PbMn3(PO4)3", "space_group": "Imma", "property": "effective masses", "method": {"name": "r²SCAN+U without spin–orbit coupling or phonons, as the bare bands' conductivity masses, averaged over each edge's carriers at 300 K", "program": "The DFT code and BoltzTraP2 26.3.1"}, "notes": ["A carrier's mass is the harmonic mean over directions.", "The distance to the next band is the least at one k-point, among the states within 0.1 eV of the edge.", "The moments are held in their order, which a real crystal may have lost at 300 K. Another order, even of nearly the same energy, can halve or double a heavy mass.", "Values are capped at 50 mₑ. A heavier mass is only rough, and the interpolation's noise can make it far too light.", "These masses can depend strongly on the U, and with the same U two codes differed by a quarter in one of our tests. Real carriers in such a crystal may hop as small polarons, which are left out.", "The remaining notes are on the crystal's structure and ground state.", "In our tests on oxides of divalent Mn or Ni, the gap in r²SCAN with a U was mostly too narrow, by up to 1.8 eV.", "r²SCAN+U can choose the wrong magnetic order, or give one to a crystal that really has none."], "caution": "Some of these results are doubtful; see the notes after them.", "structure": {"cell": {"a": 10.328, "b": 13.917, "c": 6.661}, "sites": [["Pb", "4e", 0, 0.25, 0.3864], ["Mn", "4a", 0, 0, 0], ["Mn", "8g", 0.25, 0.6325, 0.25], ["P", "4e", 0, 0.25, 0.908], ["P", "8g", 0.25, 0.073, 0.25], ["O", "8h", 0, 0.1602, 0.0403], ["O", "8i", 0.1181, 0.25, 0.7645], ["O", "16j", 0.1385, -0.0007, 0.1986], ["O", "16j", 0.2076, 0.1333, 0.4287]], "relaxed_in": "r²SCAN+U (U = 1.7 eV on Mn)", "starting_structure": "a measured one from the Crystallography Open Database"}, "values": {"electron_mass_mₑ": 1.3, "electron_masses_by_direction_mₑ": {"along a": 0.77, "along c": 1.0, "along b": "over 50"}, "electron_density_of_states_mass_mₑ": 1.9, "effective_density_of_conduction_states_at_300_K_per_cm3": 6.7e+19, "distance_to_the_next_conduction_band_of_its_spin_eV": 0.71, "hole_mass_mₑ": 8.0, "hole_masses_by_direction_mₑ": {"along c": 4.7, "along a": 6.2, "along b": "over 50"}, "hole_density_of_states_mass_mₑ": 11, "effective_density_of_valence_states_at_300_K_per_cm3": 9.2e+20, "distance_to_the_next_valence_band_of_its_spin_eV": 0.0}, "ground_state": {"method": "r²SCAN+U", "program": "dft", "energy_above_hull_meV_per_atom": 0, "magnetic_order": "antiferromagnetic"}, "notes_on_the_results": {"notes": ["Electrons: 0.77 mₑ along a, 1.04 along c and over 1200 along b, with a harmonic mean of 1.33. Their density-of-states mass, with all bands and valleys, is 1.92 mₑ. At the edge's own wavevector, the next band of its spin lies 0.94 eV higher. Among the states within 0.1 eV of the edge, that vertical distance falls to about 0.71 eV.", "Holes: 4.65 mₑ along c, 6.24 along a and over 740 along b, with a harmonic mean of 7.96. Their density-of-states mass, with all bands and valleys, is 11.0 mₑ. Two bands of one spin meet at the edge.", "The gap of these bands, 0.50 eV, is well under HSE06's, 1.59, but HSE06 can overstate the gaps of such compounds, so either may be the nearer.", "The real crystal may be a metal, without these band edges.", "The magnetic cell is twice as large as the crystal's primitive cell. That folds the bands, so the next band can be the same one, brought from another wavevector.", "The remaining notes are on the crystal's structure and ground state.", "The ground state's band edges weren't searched for again with spin–orbit coupling, so its gap with that may be too wide."], "on_the_method": {"known_error": "We have no test on magnets or on bands as narrow as its holes', whose masses depend strongly on the functional and the U, and whose real carriers often hop as small polarons."}}, "run_times": {"this_property": ["r²SCAN+U single point with band energies, 10 runs (76 atoms, 48 k-points, spin-polarised): from 69 s (bands at 2 k-points) to 7.7 min (bands at 160 k-points) on 16 vCPUs (AMD EPYC), summing to 48 min.", "BoltzTraP2, band interpolation and Boltzmann transport (76 atoms, 20 bands, 367 irreducible k-points): 7 s on 4 vCPUs (Intel Xeon).", "Together these used 13 vCPU-hours."]}}